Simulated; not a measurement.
{"formula": "AgZnCrF6", "space_group": "P-31c", "property": "magnetic ordering temperature, exchange couplings and magnons", "method": {"name": "r²SCAN+U (U = 1 eV on Cr) fit to collinear orders' energies, with a classical Monte Carlo", "program": "The DFT code and UppASD 6.0.2", "known_error": "On oxides and fluorides with a U it was mostly too low, and came within a quarter of the measured ordering temperature for 7 of 9 in our first test but only 1 of 11 in a second, where it gave 0.1 to 2 times the measured one, and it was far too high for a ferromagnetic iodide."}, "notes": ["These values belong to the calculated collinear order, which may well not be the real one, and another order would have others.", "The couplings are from the energies of collinear orders, with the relaxed crystal held. 10 runs were made, in cells of up to 36 atoms. The k-meshes have 24 to 48 points.", "The model leaves out anisotropy, which can hold a collinear order against a small gain.", "The Curie–Weiss temperature is much rougher than an ordering temperature, and can have the wrong sign where couplings compete.", "A coupling's neighbours are the number of such pairs that an atom of its first site has, on average.", "With the same couplings, quantum spins S would have mean-field and Curie–Weiss temperatures (S + 1)/S times as large as these classical ones.", "With a U the couplings and magnons may still be too strong. Classical spins order too low, which can hide that in the temperature.", "The remaining notes are on the crystal's structure and ground state.", "In our tests on five chlorides and bromides, the gap in r²SCAN with a U was up to 1.5 eV too narrow. We have tested no fluoride, whose gap may be several eV too narrow.", "r²SCAN+U can choose the wrong magnetic order, or give one to a crystal that really has none."], "caution": "Some of these results are doubtful; see the notes after them.", "values": {"curie_temperature_K": null, "mean_field_temperature_K": null, "curie_weiss_temperature_K": 0.009, "model_keeps_the_order": false, "magnon_bandwidth_meV": null, "mean_spins_with_what_they_induce_μB": {"Cr": 3.0}, "chief_couplings": [{"pair": "Cr–Cr", "distance_Å": 5.27, "neighbours": 6, "J_meV": -0.01}, {"pair": "Cr–Cr", "distance_Å": 5.96, "neighbours": 6, "J_meV": 0.01}, {"pair": "Cr–Cr", "distance_Å": 7.95, "neighbours": 6, "J_meV": 0.0}]}, "structure": {"cell": {"a": 5.269, "c": 10.246}, "sites": [["Ag", "2b", 0, 0, 0], ["Zn", "2c", "1/3", "2/3", 0.25], ["Cr", "2d", "2/3", "1/3", 0.25], ["F", "12i", 0.0166, 0.3766, 0.647]], "relaxed_in": "r²SCAN+U (U = 1 eV on Cr)", "starting_structure": "a calculated one from the Alexandria database"}, "ground_state": {"method": "r²SCAN+U", "program": "dft", "energy_above_hull_meV_per_atom": 23, "magnetic_order": "ferromagnetic", "kind_of_order_is_decided_in_this_method": false}, "notes_on_the_results": {"notes": ["They are fitted to E = −Σ J e·e over pairs of unit vectors, so a positive J favours parallel spins. There are 3 couplings, out to 8.0 Å, which take in those of longer bonds. The fit misses the energies by 0.00 meV per spin, where those energies span 0.10 meV per spin.", "All of one atom's couplings add up to: Cr 0.00 meV.", "Cooled in UppASD, the model ends in another collinear order, 0.03 meV per spin below this order. That gain is 96.2% of the cooled state's energy. In that state the Cr–Cr pairs at 5.27 Å that are parallel in this order have a mean cosine of −0.33, and the Cr–Cr pairs at 5.96 Å that are parallel in this order have a mean cosine of +0.33.", "In a classical Monte Carlo (UppASD) the cooled state orders at 0.12 K, against 0.25 K in mean field. Since that state isn't the collinear order that was calculated, neither of its temperatures is given as a value.", "The remaining notes are on the crystal's structure and ground state.", "The magnetic order is undecided, since the lowest states are too close to rank with confidence.", "The gap depends on the order: in r²SCAN+U and on the same k-points, another state, with opposed spins and no net moment, has a gap that is 0.10 eV wider."]}, "run_times": {"this_property": ["r²SCAN+U single point, 2 runs (18 atoms, 48 k-points, spin-polarised): 18 to 27 s each on 4 vCPUs (AMD EPYC).", "r²SCAN+U single point, 8 runs (36 atoms, spin-polarised): from 14 s (48 k-points) to 33 s (24 k-points) on 16 vCPUs (AMD EPYC), summing to 2.8 min.", "UppASD, classical Heisenberg Monte Carlo temperature scan with the model's ground state (2 spins and 18 couplings per cell, supercells of some thousands of spins): 47 s on 16 vCPUs (AMD EPYC).", "Together these used 60 vCPU-minutes."]}}